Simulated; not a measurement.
{"formula": "Rb5Pu3O12", "space_group": "P-62m", "property": "magnetic ground state among collinear orders", "method": {"name": "r²SCAN+U (U = 1 eV on Pu)", "program": "dft", "known_error": "Our tests don't give its error for the magnetic order of a compound of Np or Pu, and it can choose the wrong order, or give one to a crystal that really has none."}, "notes": ["The moments are spins alone, and a site's is that within a sphere whose radius is about 0.4 of its atom's shortest bond.", "A label such as O1 counts that element's sites, in the structure's order.", "The values with spin–orbit coupling rest on a further run, with no atom moved and the spins started along c. All the others leave it out. A small change in an actinide's spin doesn't show that the coupling matters little.", "The polarisation is averaged over about 0.1 eV.", "The moments on plutonium are the spins alone, without the orbital moment, which opposes the spin and is usually as large or larger. The real moments on plutonium, and their order, may be quite different, or they may vanish."], "caution": "Some of these results are doubtful; see the notes after them.", "structure": {"cell": {"a": 11.193, "c": 3.482}, "sites": [["Rb", "2c", "1/3", "2/3", 0], ["Rb", "3f", 0.2811, 0, 0], ["Pu", "3g", 0.658, 0, 0.5], ["O", "3f", 0.5398, 0, 0], ["O", "3f", 0.7748, 0, 0], ["O", "6k", 0.1909, 0.7575, 0.5]], "relaxed_in": "r²SCAN+U (U = 1 eV on Pu)", "starting_structure": "a calculated one from the Alexandria database"}, "values": {"magnetic_order": "ferromagnetic", "kind_of_order_is_decided_in_this_method": false, "net_moment_μB_per_formula_unit": 5.0, "magnetisation_T": 0.15, "site_moments_μB": {"Pu": 1.66, "O1": -0.12, "O2": -0.12, "O3": -0.1}, "spin_polarisation_at_fermi_level_percent": 100, "whole_band_gap_of_the_insulating_spin_eV": 2.12, "with_spin_orbit": {"sizes_of_spin_moments_μB": {"Pu": 1.51}, "net_spin_moment_μB_per_formula_unit": 4.67}, "without_it_on_the_same_k_points": {"sizes_of_spin_moments_μB": {"Pu": 1.66}, "net_spin_moment_μB_per_formula_unit": 5.0}, "list_of_orders": [{"order": "parallel spins", "energy_meV_per_magnetic_atom": 0}, {"order": "spins opposed in none of the Pu–Pu pairs at 3.48 Å, 1/3 at 6.38 Å and 2/3 at 6.63 Å", "energy_meV_per_magnetic_atom": 0.0}, {"order": "spins opposed in none of the Pu–Pu pairs at 3.48 Å, 2/3 at 6.38 Å and none at 6.63 Å", "energy_meV_per_magnetic_atom": 0.0}, {"order": "spins opposed in none of the Pu–Pu pairs at 3.48 Å, 2/3 at 6.38 Å and 2/3 at 6.63 Å", "energy_meV_per_magnetic_atom": 0.1}, {"order": "spins opposed in all of the Pu–Pu pairs at 3.48 Å, none at 6.38 Å and none at 6.63 Å", "energy_meV_per_magnetic_atom": 173}]}, "ground_state": {"method": "r²SCAN+U", "program": "dft", "energy_above_hull_meV_per_atom": 22}, "notes_on_the_results": {"notes": ["By their coarse meshes of k-points, the list's energies can be several meV off.", "The magnetic order is undecided, since the lowest states are too close to rank with confidence. One of them has opposed spins and no net moment, and the values are for another.", "This is the lowest state found from ten collinear starts. The list's distances and energies, per Pu, are from rougher runs with fewer k-points, on the structure relaxed from parallel spins. With the full k-points, and relaxed only where that promised a gain, the best other state lies within 0.1 meV per Pu of it. The best other state turns over less often than the simplest orders do, as with two layers up and two down, or unevenly, as with one spin in four. Against parallel spins, the lowest of the simplest lies at +168 meV per Pu with the full k-points. The list leaves out further states, from +82 up.", "The electrons with a U may settle in several states, and this is the lowest that a search found in this cell. A run that starts from free atoms' orbitals, with high parallel spins, ends instead in another metallic state. That lies 18 meV per atom above the lowest state that a search of the orbitals finds, with both on a starting guess that a learned potential had relaxed and DFT hadn't.", "It is a half-metal, with its gap in the minority spin.", "The crystal comes out as a metal with its U, which suits insulators: a U favours moments, and an order of charges or orbitals that would open a gap can be missed."]}}